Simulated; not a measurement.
{"formula": "Ba3CoNb2O9", "space_group": "P-3m1", "property": "dielectric response", "method": {"name": "r²SCAN+U (U = 2.3 eV on Co) finite displacements for the vibrations and the Born charges, by forces and Berry phases, and HSE06 perturbation theory for the electronic permittivity, at 0 K, in its magnetic order and averaged over that order's domains", "program": "dft", "known_error": "In our tests of this method on magnetic insulators in which HSE06 gave a value, most of them with a U, the electronic permittivity was typically 5% from the measured one (12 crystals, whose mean errors reached 10%), and the static one typically 7% (15, many measured at room temperature, whose mean errors reached 21%)."}, "notes": ["The indices and the reflectance, at normal incidence, hold well below the gap and above the vibrations, and the polarisability is by Clausius and Mossotti's relation. A single permittivity is a mean over directions, and the single index and the reflectance follow from the mean electronic permittivity. The principal indices are listed lowest first, and the birefringence is their spread.", "Tensors have x along a and y in the plane of a and b, and a Born tensor is that of the atom at its site's listed position, with a row for each direction of the field. An element's sites are numbered in the structure's order.", "The listed frequencies are harmonic, at Γ and transverse, with each degenerate set given once. Stability away from Γ wasn't calculated.", "The remaining notes are on the crystal's structure and ground state.", "In our tests on oxides, the gap in r²SCAN with a U missed measured ones by 0.5 eV on average, and was about as often too wide as too narrow.", "r²SCAN+U can choose the wrong magnetic order, or give one to a crystal that really has none."], "caution": "Some of these results are doubtful; see the notes after them.", "values": {"static_permittivity": 38.4, "electronic_permittivity": 4.59, "ionic_permittivity": 33.8, "refractive_index": 2.14, "principal_refractive_indices": [2.128, 2.149, 2.149], "birefringence": 0.021, "reflectance_below_the_gap": 0.132, "electronic_polarisability_Å3_per_formula_unit": 26.8, "static_permittivity_tensor": [[42.4, 0, 0], [0, 42.4, 0], [0, 0, 30.5]], "electronic_permittivity_tensor": [[4.62, 0, 0], [0, 4.62, 0], [0, 0, 4.53]], "born_charges_e": [{"site": "Ba1", "mean": 2.74, "tensor": [[3.01, 0, 0], [0, 3.01, 0], [0, 0, 2.21]]}, {"site": "Ba2", "mean": 2.8, "tensor": [[2.68, 0, 0], [0, 2.68, 0], [0, 0, 3.04]]}, {"site": "Co", "mean": 2.77, "tensor": [[2.68, 0, 0], [0, 2.68, 0], [0, 0, 2.95]]}, {"site": "Nb", "mean": 6.93, "tensor": [[7.09, 0, 0], [0, 7.09, 0], [0, 0, 6.6]]}, {"site": "O1", "mean": -3.06, "tensor": [[-1.91, 0, 0], [0, -4.28, -1.76], [0, -1.55, -3.0]]}, {"site": "O2", "mean": -2.63, "tensor": [[-3.05, 0.68, -0.81], [0.68, -2.27, 0.47], [-0.87, 0.5, -2.58]]}], "infrared_active_frequencies_cm-1": [97, 110, 136, 137, 155, 192, 197, 230, 263, 302, 401, 423, 484, 538, 595, 785], "permittivity_that_each_adds": [0.53, 0.06, 6.91, 2.45, 3.88, 3.29, 12.0, 0.0, 1.42, 1.83, 0.0, 0.01, 0.34, 0.54, 0.6, 0.0], "other_optical_frequencies_cm-1": [99, 102, 169, 169, 176, 262, 266, 290, 376, 428, 536, 780], "highest_polar_longitudinal_frequency_cm-1": 787}, "measured": ["The measured static permittivity is 31, by microwave measurement, on a ceramic (Wu, thesis, 2009).", "A static permittivity can change greatly with temperature where a phonon is soft.", "Measured: highest zone-centre phonon 780 cm⁻¹ (polycrystal, Raman).", "Measured: static permittivity 32 (perovskite, ceramic, at microwave frequencies).", "Measured: static permittivity 32 (polycrystal, microwave permittivity)."], "structure": {"cell": {"a": 5.784, "c": 7.114}, "sites": [["Ba", "1a", 0, 0, 0], ["Ba", "2d", "1/3", "2/3", 0.3357], ["Co", "1b", 0, 0, 0.5], ["Nb", "2d", "1/3", "2/3", 0.8227], ["O", "3e", 0.5, 0, 0], ["O", "6i", 0.1722, 0.8278, 0.6753]], "relaxed_in": "r²SCAN+U (U = 2.3 eV on Co)", "starting_structure": "a calculated one from the Materials Project"}, "ground_state": {"method": "r²SCAN+U", "program": "dft", "energy_above_hull_meV_per_atom": 0, "magnetic_order": "antiferromagnetic"}, "notes_on_the_results": {"notes": ["Perturbation theory here doesn't take r²SCAN with spin, so the electronic permittivity is HSE06's, on the same structure. The field's k-mesh was a little too coarse. So HSE06's response is corrected by half of the change that PBEsol+U shows from that mesh to a converged one, since HSE06's electronic permittivity changed by about that share in our tests. Uncorrected, the mean electronic permittivity is 4.55.", "Of the 33.8 that the ions add to the mean permittivity, 12.0 comes from the vibration at 197 cm⁻¹ (kinetic energy 69% O and 24% Nb), 6.91 from that at 136 cm⁻¹ (48% Ba, 29% O and 13% Nb) and 3.88 from that at 155 cm⁻¹ (85% O and 14% Co). The lowest vibration that adds 0.1 or more is at 97 cm⁻¹ (93% Ba), and adds 0.53. The polar vibrations' mean frequency, weighted by what each adds and taken over inverse squares, is 170 cm⁻¹.", "The lowest optical vibration's kinetic energy is 93% Ba, and the highest one's 100% O.", "The structure's symmetry forbids piezoelectricity.", "A comparison in PBEsol, with a U of 3.32 eV on Co, on the crystal relaxed again, gave no result. One of its runs stopped before its end. That relaxation, and any run in PBEsol with phonons or Berry phases, count in this record's times, but not in its values."]}, "run_times": {"this_property": ["r²SCAN+U finite-difference Γ-point phonons with their ground state (30 atoms, 45 k-points, spin-polarised): 99 min on 16 vCPUs (AMD EPYC).", "r²SCAN+U single point with Berry-phase polarisation, 28 runs (30 atoms, 5×5×5 k-mesh, spin-polarised): 3.0 to 8.3 min each on 16 vCPUs, summing to 2.7 h.", "HSE06 single point (30 atoms, 12 k-points, spin-polarised): 6.4 min on 16 vCPUs (Intel Xeon).", "HSE06 DFPT permittivity and Born charges with their ground state (30 atoms, 12 k-points, spin-polarised): 20 min on 32 vCPUs (AMD EPYC).", "PBEsol+U single point, 2 runs (30 atoms, 24 k-points, spin-polarised): 20 to 30 s each on 4 vCPUs.", "PBEsol+U single point, 3 runs (30 atoms, spin-polarised): from 36 s (108 k-points) to 76 s (24 k-points) on 16 vCPUs, summing to 2.6 min.", "PBEsol+U search for the lowest filling of the orbitals (30 atoms, 9 k-points, spin-polarised, light settings): 75 s on 4 vCPUs (AMD EPYC).", "PBEsol+U single point with band energies, 4 runs (30 atoms, 108 k-points, spin-polarised): from 45 s (bands at 27 k-points) to 2.3 min (bands at 75 k-points) on 16 vCPUs, summing to 5.2 min.", "PBEsol+U DFPT permittivity and Born charges with their ground state, 2 runs (30 atoms, spin-polarised): 1.9 min (12 k-points) and 11 min (45 k-points, 96-point k-mesh for the field's response in a reduced basis) on 16 vCPUs.", "PBEsol+U relaxation (30 atoms, 24 k-points, spin-polarised, 7 steps): 57 s on 16 vCPUs (Intel Xeon).", "PBEsol+U DFPT Γ-point phonons, permittivity and Born charges with their ground state, unfinished (30 atoms, 45 k-points, spin-polarised): 85 min on 16 vCPUs (AMD EPYC).", "Together these used 111 vCPU-hours."]}}